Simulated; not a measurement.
{"formula": "CuInO2", "space_group": "R-3m", "property": "doping limits", "method": {"name": "r²SCAN supercells of the charged native defects, at one k-point, corrected for their size, and set against HSE06's band edges", "program": "VASP 6.6.1, with our DFT code for the band edges and the permittivity, and pydefect 0.10.1 for the correction", "known_error": "Where two crystals' limits differed by 0.75 eV or more, the one with the lower value had reached the higher measured carrier density in 26 of 26 p-type pairs, mostly against three oxides, and 36 of 47 n-type ones, and in wide gaps the limits can be too hopeful by 0.7 eV or more."}, "notes": ["The limits are from vacancies of Cu, In and O; interstitial Cu, In and O; the antisites O on Cu, O on In, Cu on O, In on O, In on Cu and Cu on In. Net charges are in brackets, with any spin. With its electrons paired, each is taken at its usual charges, or, if it has none, at growing charges of both signs, up to one that is too great for it, and beyond 4 only as far as its ions' full charges lead. Unpaired electrons are tried where one of those states has a level for them. A listed state needn't be the defect's stable one anywhere in the gap, and at a high charge may include carriers that the host traps beside it. The supercell has 64 atoms, and its images lie 9.6 Å apart. There, at one mean-value k-point, away from Γ, VASP relaxed 69 defect structures with PBEsol, and then, with r²SCAN, each defect's best at each charge that it held. A relaxation stops, often at its first step in the second functional, once it is predicted to gain under 4 meV more in the first or 8 meV in the second, and that gain is counted. One that runs out of steps may have up to 50 meV left. The size correction (after Kumagai and Oba) uses a static permittivity of 6.7 to 9.0 by axis.", "A limit is the Fermi level at which the first of these native defects costs nothing, and says nothing of whether a dopant dissolves or is shallow.", "The remaining notes are on the crystal's structure and ground state.", "r²SCAN binds monovalent Cu in oxides too weakly against divalent Cu and the metal, by about 0.1 eV for each Cu atom in our test against measurement. So it makes Cu₂O unstable against CuO and Cu, though the real one is stable.", "r²SCAN puts Cu's and Ag's filled d levels too high, so such a compound's gap is typically 0.8 to 1.5 eV too narrow, and can close."], "caution": "Some of these results are doubtful; see the notes after them.", "values": {"host_band_gap_eV": 1.69, "p_type_limit_above_valence_band_eV": -0.41, "n_type_limit_below_conduction_band_eV": null, "growth_for_these_limits": "the only one that competing phases leave", "are_only_lower_bounds": true}, "structure": {"cell": {"a": 3.307, "c": 17.318}, "sites": [["Cu", "3a", 0, 0, 0], ["In", "3b", 0, 0, 0.5], ["O", "6c", 0, 0, 0.1056]], "relaxed_in": "r²SCAN", "starting_structure": "a measured one from the Crystallography Open Database"}, "ground_state": {"method": "r²SCAN", "program": "our DFT code", "energy_above_hull_meV_per_atom": 21, "magnetic_order": "none"}, "notes_on_the_results": {"notes": ["Aligned by the mean electrostatic potential, HSE06's valence-band top lies 0.78 eV below r²SCAN's, and its conduction-band bottom 0.20 eV above r²SCAN's, whose gap is 0.70 eV with the supercell's settings. The chemical potentials are bounded by the crystal's competing phases, calculated in our DFT code with r²SCAN at 0 K, and by O₂ at 1000 K and 1 bar, with free energies from CODATA and the NIST-JANAF tables. Any lower form of its own formula is ignored. These energies put the crystal 21 meV per atom above its competing phases of other formulas, which is within the functional's error, so it is taken as level with them, which narrows the chemical potentials' range or fixes them.", "p-type limit: −0.41 eV, counted from the valence-band top into the gap, and so inside the band. Only with the Fermi level there would In on Cu (2+) cost nothing. This is with chemical potentials, counted from the elements at 0 K, of 0.00 eV for Cu, −2.31 eV for In and −1.54 eV for O, in equilibrium with elemental Cu, solid CuO from the Materials Project and solid In₂O₃ from the Materials Project.", "In that growth, with the Fermi level at the valence-band top, the formation energies, in the order in which the donors would pin it, are 0.81 eV for In on Cu (2+), 0.67 eV for interstitial Cu (+), 2.28 eV for interstitial In (3+), 2.14 eV for interstitial In (2+, spin 1/2), 3.54 eV for In on O (3+), 1.32 eV for In on Cu (+, spin 1/2), 4.09 eV for In on O (2+, spin 1/2), 2.57 eV for Cu on O (+), 2.60 eV for interstitial In (+) and 5.04 eV for In on O (+). Where a defect costs more at a greater charge, by these energies it never takes that charge with the Fermi level in the gap. In on Cu (2+) has 2 O at 2.03 Å, where Cu had 2 O at 1.83 Å, and lies 0.9 Å off the site.", "n-type limit: not settled, since a calculation gave no energy for Cu on In (2−), which might pin first. The structures that did settle put it at −0.18 eV or more, counted from the conduction-band bottom into the gap. Only with the Fermi level at that value would Cu on In (−, spin 1/2) cost nothing. This is in the same growth.", "In that growth, with the Fermi level at the conduction-band bottom, the formation energies, in the order in which the acceptors would pin it, are 0.18 eV for Cu on In (−, spin 1/2), 0.51 eV for the Cu vacancy (−), 2.03 eV for the In vacancy (3−), 2.15 eV for interstitial O (2−), 2.81 eV for the In vacancy (2−, spin 1/2), 5.54 eV for O on In (3−), 5.17 eV for O on In (2−, spin 1/2), 3.45 eV for O on Cu (−), 5.09 eV for Cu on O (−), 6.24 eV for O on In (−, spin 1) and 7.53 eV for In on O (−). Where a defect costs more at a greater charge, by these energies it never takes that charge with the Fermi level in the gap. Cu on In (−, spin 1/2) has 6 O at 2.05 to 2.21 Å, where In had 6 O at 2.18 Å.", "The O vacancy (2+), the O vacancy (+), O on Cu (+), O on In (+), Cu on O (3+), Cu on O (2+), In on O (5+) and In on O (4+) are left out, since each doesn't hold that charge here, and takes electrons from the valence band or from distant atoms. Interstitial O (−), O on Cu (3−), O on Cu (2−), O on In (5−), O on In (4−), Cu on O (3−), Cu on O (2−), In on O (3−) and In on O (2−) are left out, since each doesn't hold that charge here, and gives electrons to the conduction band or to distant atoms. Whether a defect holds a charge was tested only in PBEsol or r²SCAN, so a state that is left out might be held with the Fermi level between r²SCAN's band edge and HSE06's. The p-type limit lies beyond r²SCAN's own band edge, so such a state could pin the Fermi level sooner. A hole or an electron in a wide orbital that is made of a band's own states is taken to move with that band's edge from r²SCAN to HSE06. The formation energies above include that change, which is 0.78 eV for the In vacancy (2−, spin 1/2), 0.78 eV for O on In (−, spin 1), 0.41 eV for Cu on O (−) and 0.41 eV for In on O (−).", "A separate study of interstitial O found a state at a charge of +1 that isn't counted here. In the same growth it would put the p-type limit at −0.26 eV, so the one that is given may be too hopeful."]}, "run_times": {"this_property": ["Our DFT code, r²SCAN single point (4 atoms, 196 k-points): 5 s on 4 vCPUs (AMD EPYC).", "Our DFT code, HSE06 single point with band energies (4 atoms, 256 k-points, bands at 2 k-points): 20 s on 16 vCPUs (AMD EPYC).", "Our DFT code, r²SCAN single point with band energies (4 atoms, 432 k-points, bands at 4 k-points): 5 s on 4 vCPUs (AMD EPYC).", "Our DFT code, r²SCAN DFPT Γ-point phonons, permittivity and Born charges with their ground state (4 atoms, 500 k-points, further k-points of its own for the field's response): 23 s on 16 vCPUs (AMD EPYC).", "pydefect, finite-size charge corrections, 91 runs: 2 to 3 s each on 4 vCPUs (AMD EPYC), summing to 3.2 min.", "Its runs, timed or not, include those on the perfect crystal, and any on an element, but not those behind its hull of competing phases."]}}